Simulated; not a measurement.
{"material": "WNi₄ on 3C-SiC(001)", "family": "contacts to silicon carbide", "design": {"semiconductor": "3C-SiC", "face": "(001)", "contact": "WNi4"}, "name": "WNi₄ on 3C-SiC(001)", "semiconductor": "3C-SiC", "semiconductor_face": "(001)", "contact": "WNi4", "contact_structure": "relaxed from COD 1523560", "contact_space_group": "I4/m", "spin": "none, so any magnetic order is left out", "terminating_element": null, "segregated_element": null, "method": "Periodic cells of alternating semiconductor and contact, each with two interfaces and its own orientation of the contact, which takes the strain. The learned potential PET-MAD chose each cell's endings and arrangement. Our DFT code then relaxed all but the semiconductor's middle in r²SCAN (PAW, 480 eV). A barrier joins r²SCAN's Fermi level to the bulk's HSE06 band edges through the electrostatic potential in that middle, with spin–orbit coupling in the valence edge. It and the interface energy are means of the cell's two interfaces. The interface energy is against the bulk semiconductor and the strained contact, whose strain energy is the learned potential's, at the chemical potentials given, which are in the middle of any range that is left free, and against the pure element for any added atoms. That with no reservoir has each cell at the potentials that favour it least, of those that the two crystals allow. A relaxation has settled once its forces are under 0.12 eV/Å and the next step promises under 0.03 eV, or once they are under 0.35 eV/Å and two steps have gained under 0.03 eV.", "check_against_measurements": {"summary": "This method failed its comparison with measurements on such contacts. Against 8 published barriers of cleanly laid or reacted contacts on bare 6H-SiC, it was 0.39 eV off (root mean square), and 0.18 eV too high on average. Seven more, on oxygen-covered 3C-SiC, were 0.71 eV too low. Over all 15, the difference between two contacts was 0.51 eV off, which is worse than the 0.41 eV of predicting none, and had the right sign in only 12 of 23 pairs that differ by 0.2 eV or more. Most compounds, and interface energies, are unchecked. The calculated gaps are 0.11 to 0.14 eV under the measured ones in Hara's thesis (Kyoto University). So these values are this method's, and aren't known to be a real contact's.", "properties": {}}, "notes": ["every interface is clean and at 0 K; the search lets the outer 3 to 4 Å of each crystal mix, which for a reactive metal can take up most or all of the contact, as that may be only 11 Å thick", "the search is short and can miss the lowest arrangement, and the barriers have no image lowering or band bending", "the k-mesh is shifted to leave out the zone's centre, so states at a band's very edge aren't sampled; a negative barrier means that the Fermi level lies in the band, and its size is rough", "VASP supplied the band edges' small steps from the k-mesh to the true extrema, and the spin–orbit shift"], "electron_barrier_eV": 0.6, "hole_barrier_eV": 1.62, "hse06_band_gap_eV": 2.22, "interface_energy_J_per_m2": 1.28, "interface_energy_with_no_reservoir_J_per_m2": 1.63, "values_are": "means over the cells", "cells_without_a_result": 0, "barrier_standard_error_eV": 0.19, "barrier_standard_error_is": "from the 0.27 eV by which such a contact's cells usually scatter", "chemical_potentials_against_the_elements_eV": {"Si": -0.36, "C": -0.36, "W": -0.15, "Ni": -0.04}, "cells": [{"contact_face": "(121)", "contact_strains_percent": [4.0, -0.8], "area_angstrom2": 56.9, "formula": "C54Ni56Si60W14", "electron_barrier_eV": 0.66, "hole_barrier_eV": 1.56, "interface_energy_J_per_m2": 1.22, "k_mesh": [4, 4, 1], "largest_force_eV_per_angstrom": 0.095, "relaxation_settled": true, "thickest_mixed_layer_angstrom": 0.0, "contact_atoms": 70, "contact_atoms_over_3.6_angstrom_from_the_semiconductors": 50, "structure_from_the_learned_potential": {"lattice_angstrom": [[3.079, 6.157, 0.0], [-6.157, 6.157, 0.0], [-0.968, 4.904, 35.838]], "species": ["Ni", "Ni", "Ni", "Ni", "W", "W", "Ni", "Ni", "Ni", "Ni", "W", "W", "Ni", "Ni", "Ni", "Ni", "Ni", "Ni", "Ni", "Ni", "Si", "Si", "Si", "Si", "Si", "Si", "C", "C", "C", "C", "C", "C", "Si", "Si", "Si", "Si", "Si", "Si", "C", "C", "C", "C", "C", "C", "Si", "Si", "Si", "Si", "Si", "Si", "C", "C", "C", "C", "C", "C", "Si", "Si", "Si", "Si", "Si", "Si", "C", "C", "C", "C", "C", "C", "Si", "Si", "Si", "Si", "Si", "Si", "C", "C", "C", "C", "C", "C", "Si", "Si", "Si", "Si", "Si", "Si", "C", "C", "C", "C", "C", "C", "Si", "Si", "Si", "Si", "Si", "Si", "C", "C", "C", "C", "C", "C", "Si", "Si", "Si", "Si", "Si", "Si", "C", "C", "C", "C", "C", "C", "Si", "Si", "Si", "Si", "Si", "Si", "C", "C", "C", "C", "C", "C", "Si", "Si", "Si", "Si", "Si", "Si", "Ni", "Ni", "Ni", "Ni", "Ni", "Ni", "Ni", "Ni", "W", "W", "Ni", "Ni", "Ni", "Ni", "Ni", "Ni", "Ni", "Ni", "W", "W", "Ni", "Ni", "Ni", "Ni", "W", "W", "Ni", "Ni", "Ni", "Ni", "Ni", "Ni", "Ni", "Ni", "W", "W", "Ni", "Ni", "Ni", "Ni", "Ni", "Ni", "Ni", "Ni", "W", "W", "Ni", "Ni", "Ni", "Ni"], "cartesian_positions_angstrom": [[-5.002, 7.818, -14.427], [-1.924, 4.739, -14.427], [2.352, 5.936, -14.386], [-0.726, 9.014, -14.386], [-2.556, 7.193, -14.381], [0.522, 4.114, -14.381], [-0.105, 6.584, -14.355], [-3.184, 9.662, -14.355], [-1.376, 2.266, -14.365], [-4.455, 5.345, -14.365], [-0.249, 1.24, -12.44], [-3.328, 4.319, -12.44], [-2.157, 8.604, -12.351], [0.922, 5.526, -12.351], [-1.508, 6.155, -12.322], [-4.587, 9.233, -12.322], [-3.981, 6.758, -12.318], [-0.902, 3.68, -12.318], [0.289, 7.978, -12.14], [-2.789, 11.056, -12.14], [-1.344, 7.715, -10.446], [1.734, 4.636, -10.446], [-4.857, 7.684, -10.377], [-1.779, 4.605, -10.377], [-1.491, 1.548, -10.293], [-4.569, 4.628, -10.293], [1.544, 3.095, -9.312], [-1.535, 6.173, -9.312], [1.541, 6.127, -9.245], [-1.536, 9.207, -9.246], [-1.545, 3.105, -9.224], [-4.623, 6.184, -9.224], [-3.081, 9.219, -8.188], [-0.004, 6.14, -8.187], [0.006, 3.108, -8.181], [-3.072, 6.187, -8.181], [3.076, 6.157, -8.148], [-0.003, 9.235, -8.147], [0.002, 1.557, -7.086], [-3.081, 10.762, -7.086], [-0.001, 7.683, -7.085], [-3.076, 4.635, -7.086], [-3.078, 7.704, -7.078], [-0.0, 4.624, -7.077], [-1.539, 1.542, -5.992], [-4.618, 4.621, -5.994], [-4.618, 7.7, -5.99], [-1.538, 7.698, -5.989], [-1.54, 4.623, -5.989], [1.541, 4.617, -5.988], [-1.542, 3.081, -4.902], [-1.54, 6.161, -4.898], [-1.537, 9.239, -4.901], [-4.62, 6.159, -4.901], [1.538, 3.079, -4.898], [1.541, 6.158, -4.901], [3.079, 6.157, -3.81], [0.0, 3.079, -3.81], [0.0, 6.157, -3.81], [0.0, 9.236, -3.81], [-3.079, 6.157, -3.81], [-3.079, 9.236, -3.81], [0.0, 1.539, -2.721], [0.0, 4.618, -2.721], [0.0, 7.696, -2.721], [-3.079, 4.618, -2.721], [-3.079, 7.696, -2.721], [-3.079, 10.775, -2.721], [-1.539, 10.775, -1.633], [-4.618, 7.696, -1.633], [1.539, 4.618, -1.633], [1.539, 7.696, -1.633], [-1.539, 4.618, -1.633], [-1.539, 7.696, -1.633], [-4.618, 6.157, -0.544], [1.539, 3.079, -0.544], [1.539, 6.157, -0.544], [-1.539, 3.079, -0.544], [-1.539, 6.157, -0.544], [-1.539, 9.236, -0.544], [0.0, 9.236, 0.544], [-3.079, 6.157, 0.544], [-3.079, 9.236, 0.544], [3.079, 6.157, 0.544], [0.0, 3.079, 0.544], [0.0, 6.157, 0.544], [-3.079, 4.618, 1.633], [-3.079, 7.696, 1.633], [-3.079, 10.775, 1.633], [0.0, 1.539, 1.633], [0.0, 4.618, 1.633], [0.0, 7.696, 1.633], [1.539, 7.696, 2.721], [-1.539, 4.618, 2.721], [-1.539, 7.696, 2.721], [-1.539, 10.775, 2.721], [-4.618, 7.696, 2.721], [1.539, 4.618, 2.721], [-1.539, 3.079, 3.81], [-1.539, 6.157, 3.81], [-1.539, 9.236, 3.81], [-4.618, 6.157, 3.81], [1.539, 3.079, 3.81], [1.539, 6.157, 3.81], [3.079, 6.154, 4.903], [0.001, 3.074, 4.899], [-0.001, 6.157, 4.899], [0.0, 9.234, 4.902], [-3.077, 6.153, 4.899], [-3.079, 9.235, 4.899], [-3.08, 7.695, 5.986], [-0.002, 4.616, 5.986], [-3.063, 4.617, 5.994], [0.015, 1.538, 5.994], [-3.092, 10.769, 5.996], [-0.013, 7.692, 5.995], [-1.536, 1.535, 7.057], [-4.614, 4.614, 7.057], [1.515, 4.608, 7.091], [-1.562, 7.686, 7.091], [-4.596, 7.697, 7.092], [-1.518, 4.619, 7.092], [1.516, 6.156, 8.14], [-1.563, 9.235, 8.139], [-4.585, 6.152, 8.144], [-1.507, 3.073, 8.143], [1.532, 3.072, 8.22], [-1.547, 6.15, 8.22], [0.0, 9.188, 9.198], [-3.078, 12.267, 9.198], [0.016, 6.389, 9.302], [-3.062, 9.468, 9.302], [-3.094, 5.96, 9.335], [-0.016, 2.882, 9.334], [-3.292, 4.339, 11.038], [-0.214, 1.261, 11.038], [1.011, 5.516, 11.221], [-2.068, 8.594, 11.221], [-1.466, 6.155, 11.24], [-4.544, 9.234, 11.24], [-0.838, 3.683, 11.265], [-3.917, 6.762, 11.265], [0.372, 7.968, 11.349], [-2.706, 11.046, 11.349], [-2.849, 5.737, 13.276], [0.23, 2.658, 13.276], [1.514, 6.968, 13.286], [-1.565, 10.047, 13.286], [-2.232, 3.314, 13.285], [-5.31, 6.392, 13.285], [-1.027, 7.588, 13.32], [2.052, 4.51, 13.32], [-0.39, 5.129, 13.299], [-3.469, 8.207, 13.299], [-3.013, 9.637, 15.32], [0.066, 6.559, 15.32], [-0.545, 9.017, 15.332], [2.533, 5.938, 15.332], [-4.252, 5.329, 15.333], [-1.174, 2.25, 15.333], [-4.876, 7.802, 15.337], [-1.798, 4.724, 15.337], [-2.412, 7.175, 15.34], [0.666, 4.097, 15.34], [-3.811, 6.764, 17.369], [-0.732, 3.686, 17.369], [-1.341, 6.147, 17.366], [-4.42, 9.226, 17.366], [-1.961, 8.611, 17.375], [1.117, 5.533, 17.375], [-2.585, 11.073, 17.381], [0.494, 7.994, 17.381], [-3.191, 4.302, 17.378], [-0.112, 1.223, 17.378], [-1.507, 10.048, 19.407], [1.572, 6.97, 19.407], [-2.128, 3.26, 19.407], [-5.206, 6.338, 19.407], [-2.751, 5.738, 19.416], [0.328, 2.659, 19.416], [-3.378, 8.202, 19.416], [-0.3, 5.124, 19.416], [-0.911, 7.586, 19.427], [2.168, 4.507, 19.427]]}, "structure_relaxed_in_r2scan": {"lattice_angstrom": [[3.079, 6.157, 0.0], [-6.157, 6.157, 0.0], [-0.955, 4.903, 35.814]], "species": ["Ni", "Ni", "Ni", "Ni", "W", "W", "Ni", "Ni", "Ni", "Ni", "W", "W", "Ni", "Ni", "Ni", "Ni", "Ni", "Ni", "Ni", "Ni", "Si", "Si", "Si", "Si", "Si", "Si", "C", "C", "C", "C", "C", "C", "Si", "Si", "Si", "Si", "Si", "Si", "C", "C", "C", "C", "C", "C", "Si", "Si", "Si", "Si", "Si", "Si", "C", "C", "C", "C", "C", "C", "Si", "Si", "Si", "Si", "Si", "Si", "C", "C", "C", "C", "C", "C", "Si", "Si", "Si", "Si", "Si", "Si", "C", "C", "C", "C", "C", "C", "Si", "Si", "Si", "Si", "Si", "Si", "C", "C", "C", "C", "C", "C", "Si", "Si", "Si", "Si", "Si", "Si", "C", "C", "C", "C", "C", "C", "Si", "Si", "Si", "Si", "Si", "Si", "C", "C", "C", "C", "C", "C", "Si", "Si", "Si", "Si", "Si", "Si", "C", "C", "C", "C", "C", "C", "Si", "Si", "Si", "Si", "Si", "Si", "Ni", "Ni", "Ni", "Ni", "Ni", "Ni", "Ni", "Ni", "W", "W", "Ni", "Ni", "Ni", "Ni", "Ni", "Ni", "Ni", "Ni", "W", "W", "Ni", "Ni", "Ni", "Ni", "W", "W", "Ni", "Ni", "Ni", "Ni", "Ni", "Ni", "Ni", "Ni", "W", "W", "Ni", "Ni", "Ni", "Ni", "Ni", "Ni", "Ni", "Ni", "W", "W", "Ni", "Ni", "Ni", "Ni"], "cartesian_positions_angstrom": [[-5.004, 7.836, -14.42], [-1.926, 4.757, -14.42], [2.356, 5.95, -14.378], [-0.723, 9.028, -14.378], [-2.554, 7.208, -14.369], [0.524, 4.13, -14.369], [-0.086, 6.602, -14.357], [-3.164, 9.68, -14.357], [-1.38, 2.294, -14.34], [-4.458, 5.373, -14.34], [-0.237, 1.265, -12.469], [-3.315, 4.344, -12.469], [-2.143, 8.632, -12.335], [0.936, 5.553, -12.335], [-1.507, 6.192, -12.32], [-4.586, 9.271, -12.32], [-3.98, 6.806, -12.302], [-0.901, 3.728, -12.302], [0.299, 7.996, -12.131], [-2.78, 11.075, -12.131], [-1.342, 7.7, -10.437], [1.736, 4.621, -10.437], [-4.87, 7.679, -10.364], [-1.791, 4.601, -10.363], [-1.478, 1.541, -10.297], [-4.556, 4.62, -10.297], [1.542, 3.083, -9.299], [-1.536, 6.162, -9.299], [1.538, 6.122, -9.246], [-1.541, 9.2, -9.246], [-1.546, 3.094, -9.22], [-4.624, 6.173, -9.22], [-3.08, 9.206, -8.181], [-0.002, 6.128, -8.181], [0.002, 3.106, -8.172], [-3.076, 6.184, -8.172], [3.073, 6.146, -8.145], [-0.006, 9.225, -8.145], [0.0, 1.548, -7.087], [-3.08, 10.755, -7.082], [-0.002, 7.677, -7.082], [-3.078, 4.626, -7.086], [-3.079, 7.696, -7.067], [-0.001, 4.618, -7.068], [-1.539, 1.538, -5.993], [-4.618, 4.617, -5.993], [-4.621, 7.695, -5.988], [-1.538, 7.693, -5.987], [-1.542, 4.616, -5.988], [1.541, 4.614, -5.987], [-1.542, 3.077, -4.9], [-1.54, 6.155, -4.898], [-1.536, 9.235, -4.9], [-4.621, 6.156, -4.9], [1.538, 3.077, -4.898], [1.543, 6.156, -4.9], [3.079, 6.157, -3.81], [0.0, 3.079, -3.81], [0.0, 6.157, -3.81], [0.0, 9.236, -3.81], [-3.079, 6.157, -3.81], [-3.079, 9.236, -3.81], [0.0, 1.539, -2.721], [0.0, 4.618, -2.721], [0.0, 7.696, -2.721], [-3.079, 4.618, -2.721], [-3.079, 7.696, -2.721], [-3.079, 10.775, -2.721], [-1.539, 10.775, -1.633], [-4.618, 7.696, -1.633], [1.539, 4.618, -1.633], [1.539, 7.696, -1.633], [-1.539, 4.618, -1.633], [-1.539, 7.696, -1.633], [-4.618, 6.157, -0.544], [1.539, 3.079, -0.544], [1.539, 6.157, -0.544], [-1.539, 3.079, -0.544], [-1.539, 6.157, -0.544], [-1.539, 9.236, -0.544], [0.0, 9.236, 0.544], [-3.079, 6.157, 0.544], [-3.079, 9.236, 0.544], [3.079, 6.157, 0.544], [0.0, 3.079, 0.544], [0.0, 6.157, 0.544], [-3.079, 4.618, 1.633], [-3.079, 7.696, 1.633], [-3.079, 10.775, 1.633], [0.0, 1.539, 1.633], [0.0, 4.618, 1.633], [0.0, 7.696, 1.633], [1.539, 7.696, 2.721], [-1.539, 4.618, 2.721], [-1.539, 7.696, 2.721], [-1.539, 10.775, 2.721], [-4.618, 7.696, 2.721], [1.539, 4.618, 2.721], [-1.539, 3.079, 3.81], [-1.539, 6.157, 3.81], [-1.539, 9.236, 3.81], [-4.618, 6.157, 3.81], [1.539, 3.079, 3.81], [1.539, 6.157, 3.81], [3.078, 6.155, 4.903], [0.001, 3.077, 4.898], [-0.001, 6.158, 4.898], [-0.0, 9.234, 4.903], [-3.078, 6.156, 4.898], [-3.08, 9.237, 4.898], [-3.08, 7.698, 5.98], [-0.001, 4.62, 5.98], [-3.064, 4.618, 5.992], [0.014, 1.539, 5.991], [-3.092, 10.771, 5.997], [-0.013, 7.692, 5.996], [-1.535, 1.538, 7.054], [-4.614, 4.617, 7.054], [1.509, 4.614, 7.088], [-1.569, 7.692, 7.088], [-4.594, 7.699, 7.088], [-1.515, 4.62, 7.088], [1.519, 6.157, 8.146], [-1.559, 9.236, 8.146], [-4.59, 6.154, 8.135], [-1.512, 3.076, 8.136], [1.53, 3.077, 8.218], [-1.549, 6.156, 8.218], [0.009, 9.178, 9.207], [-3.07, 12.257, 9.207], [0.01, 6.402, 9.302], [-3.068, 9.481, 9.302], [-3.105, 5.967, 9.324], [-0.026, 2.888, 9.324], [-3.302, 4.339, 11.026], [-0.224, 1.26, 11.026], [0.989, 5.515, 11.213], [-2.09, 8.593, 11.213], [-1.466, 6.144, 11.248], [-4.544, 9.223, 11.248], [-0.825, 3.657, 11.269], [-3.904, 6.736, 11.269], [0.364, 7.973, 11.384], [-2.715, 11.052, 11.384], [-2.858, 5.728, 13.293], [0.22, 2.65, 13.293], [1.517, 6.962, 13.261], [-1.562, 10.04, 13.26], [-2.229, 3.31, 13.288], [-5.307, 6.388, 13.288], [-1.024, 7.579, 13.312], [2.054, 4.501, 13.312], [-0.398, 5.126, 13.295], [-3.477, 8.204, 13.295], [-3.008, 9.646, 15.32], [0.07, 6.567, 15.32], [-0.553, 9.018, 15.324], [2.525, 5.939, 15.324], [-4.252, 5.33, 15.337], [-1.174, 2.251, 15.337], [-4.862, 7.804, 15.33], [-1.784, 4.725, 15.33], [-2.418, 7.172, 15.33], [0.66, 4.093, 15.33], [-3.803, 6.766, 17.374], [-0.725, 3.688, 17.374], [-1.335, 6.157, 17.361], [-4.413, 9.236, 17.361], [-1.958, 8.619, 17.365], [1.121, 5.54, 17.365], [-2.579, 11.078, 17.375], [0.5, 7.999, 17.375], [-3.188, 4.302, 17.359], [-0.109, 1.224, 17.359], [-1.487, 10.062, 19.398], [1.591, 6.983, 19.398], [-2.122, 3.268, 19.405], [-5.201, 6.346, 19.405], [-2.736, 5.744, 19.398], [0.343, 2.666, 19.398], [-3.36, 8.206, 19.402], [-0.281, 5.128, 19.402], [-0.904, 7.591, 19.414], [2.174, 4.513, 19.414]]}}, {"contact_face": "(211)", "contact_strains_percent": [4.0, -0.8], "area_angstrom2": 56.9, "formula": "C54Ni49Si61W10", "electron_barrier_eV": 0.55, "hole_barrier_eV": 1.67, "interface_energy_J_per_m2": 1.34, "rough_electron_barriers_at_the_semiconductors_upper_and_lower_faces_from_the_field_in_its_middle_eV": [0.41, 0.68], "k_mesh": [4, 4, 1], "largest_force_eV_per_angstrom": 0.039, "relaxation_settled": true, "thickest_mixed_layer_angstrom": 0.2, "contact_atoms": 59, "contact_atoms_over_3.6_angstrom_from_the_semiconductors": 34, "structure_from_the_learned_potential": {"lattice_angstrom": [[3.079, 6.157, 0.0], [-6.157, 6.157, 0.0], [2.451, 0.592, 33.589]], "species": ["Ni", "Ni", "Ni", "Ni", "Ni", "Ni", "Ni", "Ni", "W", "W", "Ni", "Ni", "Ni", "Ni", "Ni", "Ni", "Ni", "Ni", "Si", "Ni", "Si", "Si", "Si", "Si", "Si", "Si", "C", "C", "C", "C", "C", "C", "Si", "Si", "Si", "Si", "Si", "Si", "C", "C", "C", "C", "C", "C", "Si", "Si", "Si", "Si", "Si", "Si", "C", "C", "C", "C", "C", "C", "Si", "Si", "Si", "Si", "Si", "Si", "C", "C", "C", "C", "C", "C", "Si", "Si", "Si", "Si", "Si", "Si", "C", "C", "C", "C", "C", "C", "Si", "Si", "Si", "Si", "Si", "Si", "C", "C", "C", "C", "C", "C", "Si", "Si", "Si", "Si", "Si", "Si", "C", "C", "C", "C", "C", "C", "Si", "Si", "Si", "Si", "Si", "Si", "C", "C", "C", "C", "C", "C", "Si", "Si", "Si", "Si", "Si", "Si", "C", "C", "C", "C", "C", "C", "Si", "Si", "Si", "Si", "Si", "Si", "Ni", "Ni", "Ni", "Ni", "Ni", "Ni", "Ni", "Ni", "W", "W", "Ni", "Ni", "Ni", "Ni", "Ni", "Ni", "Ni", "Ni", "W", "W", "Ni", "Ni", "Ni", "Ni", "Ni", "Ni", "Ni", "Ni", "W", "W", "Ni", "Ni", "Ni", "Ni", "Ni", "Ni", "Ni", "Ni", "W", "W"], "cartesian_positions_angstrom": [[-4.552, 7.956, -15.188], [-1.481, 4.87, -15.181], [-0.87, 1.35, -14.718], [-3.965, 4.417, -14.69], [-3.38, 10.15, -14.356], [-0.316, 7.049, -14.351], [0.246, 3.534, -14.08], [-2.838, 6.604, -14.044], [-2.238, 3.045, -13.534], [-5.277, 6.161, -13.508], [1.412, 5.718, -13.109], [-1.688, 8.756, -13.084], [-4.276, 8.431, -12.751], [-1.212, 5.302, -12.712], [-3.537, 4.702, -12.204], [-0.434, 1.708, -12.202], [-3.004, 10.517, -12.007], [0.051, 7.432, -12.0], [0.347, 3.926, -11.947], [-2.79, 6.971, -11.757], [-1.747, 4.682, -10.509], [-4.615, 7.702, -10.496], [1.457, 7.703, -10.339], [-1.624, 10.777, -10.313], [-1.387, 7.735, -10.316], [1.766, 4.605, -10.264], [-1.563, 3.132, -9.315], [-4.648, 6.192, -9.276], [-1.552, 6.148, -9.275], [-4.588, 9.187, -9.248], [1.547, 6.163, -9.243], [-1.524, 9.245, -9.22], [-0.004, 3.091, -8.212], [-3.092, 6.17, -8.185], [-0.008, 6.141, -8.179], [-3.064, 3.099, -8.161], [0.002, 0.023, -8.155], [-3.07, 9.212, -8.148], [0.002, 7.695, -7.093], [0.001, 4.61, -7.09], [-0.009, 1.563, -7.088], [-3.076, 10.778, -7.082], [-3.081, 4.633, -7.08], [-3.075, 7.686, -7.066], [1.539, 4.619, -5.993], [-1.538, 4.62, -5.993], [-1.542, 1.542, -5.992], [-4.622, 7.703, -5.989], [-4.618, 4.622, -5.987], [-1.534, 7.693, -5.988], [-1.542, 3.08, -4.902], [-1.536, 6.155, -4.899], [-1.538, 9.236, -4.901], [-4.621, 6.162, -4.9], [1.539, 3.082, -4.9], [1.538, 6.158, -4.903], [3.079, 6.157, -3.81], [0.0, 3.079, -3.81], [0.0, 6.157, -3.81], [0.0, 9.236, -3.81], [-3.079, 6.157, -3.81], [-3.079, 9.236, -3.81], [0.0, 1.539, -2.721], [0.0, 4.618, -2.721], [0.0, 7.696, -2.721], [-3.079, 4.618, -2.721], [-3.079, 7.696, -2.721], [-3.079, 10.775, -2.721], [-1.539, 10.775, -1.633], [-4.618, 7.696, -1.633], [1.539, 4.618, -1.633], [1.539, 7.696, -1.633], [-1.539, 4.618, -1.633], [-1.539, 7.696, -1.633], [-4.618, 6.157, -0.544], [1.539, 3.079, -0.544], [1.539, 6.157, -0.544], [-1.539, 3.079, -0.544], [-1.539, 6.157, -0.544], [-1.539, 9.236, -0.544], [0.0, 9.236, 0.544], [-3.079, 6.157, 0.544], [-3.079, 9.236, 0.544], [3.079, 6.157, 0.544], [0.0, 3.079, 0.544], [0.0, 6.157, 0.544], [-3.079, 4.618, 1.633], [-3.079, 7.696, 1.633], [-3.079, 10.775, 1.633], [0.0, 1.539, 1.633], [0.0, 4.618, 1.633], [0.0, 7.696, 1.633], [1.539, 7.696, 2.721], [-1.539, 4.618, 2.721], [-1.539, 7.696, 2.721], [-1.539, 10.775, 2.721], [-4.618, 7.696, 2.721], [1.539, 4.618, 2.721], [-1.539, 3.079, 3.81], [-1.539, 6.157, 3.81], [-1.539, 9.236, 3.81], [-4.618, 6.157, 3.81], [1.539, 3.079, 3.81], [1.539, 6.157, 3.81], [3.078, 6.161, 4.896], [0.001, 3.075, 4.9], [0.001, 6.151, 4.897], [-0.0, 9.239, 4.896], [-3.078, 6.152, 4.9], [-3.077, 9.229, 4.897], [-3.078, 10.778, 5.974], [0.001, 7.699, 5.976], [-3.078, 7.684, 5.995], [0.002, 4.606, 5.996], [-0.002, 1.538, 6.004], [-3.081, 4.615, 6.005], [-1.523, 7.691, 7.066], [1.557, 4.612, 7.067], [1.521, 7.7, 7.076], [-1.559, 10.779, 7.076], [-4.612, 7.696, 7.088], [-1.533, 4.618, 7.088], [1.509, 6.147, 8.137], [-1.569, 9.226, 8.137], [-4.571, 9.224, 8.171], [-1.492, 6.146, 8.17], [-1.547, 3.08, 8.203], [-4.625, 6.158, 8.203], [0.106, 3.278, 9.242], [-2.972, 6.357, 9.241], [-0.08, 0.174, 9.264], [-3.159, 3.252, 9.265], [-3.052, 9.148, 9.365], [0.027, 6.07, 9.365], [-1.383, 2.025, 10.18], [-4.46, 5.103, 10.181], [-0.649, 7.815, 10.78], [-3.727, 10.895, 10.778], [-3.139, 7.53, 11.049], [-0.06, 4.453, 11.049], [0.418, 0.835, 11.413], [-2.66, 3.913, 11.416], [-2.029, 9.617, 11.973], [1.049, 6.54, 11.973], [-1.504, 6.046, 12.278], [-4.583, 9.125, 12.273], [-0.916, 2.593, 12.658], [-3.994, 5.67, 12.659], [-3.389, 11.353, 13.168], [-0.311, 8.273, 13.172], [0.244, 4.718, 13.496], [-2.834, 7.795, 13.495], [-5.326, 7.379, 13.924], [-2.248, 4.299, 13.93], [1.403, 6.924, 14.368], [-1.676, 10.003, 14.369], [-1.105, 6.459, 14.725], [-4.184, 9.539, 14.716], [-3.601, 6.013, 15.157], [-0.524, 2.934, 15.153], [-3.019, 11.738, 15.569], [0.059, 8.655, 15.575], [-2.447, 8.177, 15.961], [0.627, 5.099, 15.964], [-4.954, 7.744, 16.387], [-1.878, 4.659, 16.396], [1.761, 7.293, 16.795], [-1.313, 10.373, 16.796], [-0.729, 6.82, 17.174], [-3.806, 9.904, 17.151], [-3.22, 6.39, 17.638], [-0.15, 3.304, 17.633], [-2.67, 2.859, 18.023], [-5.736, 5.952, 17.999]]}, "structure_relaxed_in_r2scan": {"lattice_angstrom": [[3.079, 6.157, 0.0], [-6.157, 6.157, 0.0], [2.474, 0.605, 33.577]], "species": ["Ni", "Ni", "Ni", "Ni", "Ni", "Ni", "Ni", "Ni", "W", "W", "Ni", "Ni", "Ni", "Ni", "Ni", "Ni", "Ni", "Ni", "Si", "Ni", "Si", "Si", "Si", "Si", "Si", "Si", "C", "C", "C", "C", "C", "C", "Si", "Si", "Si", "Si", "Si", "Si", "C", "C", "C", "C", "C", "C", "Si", "Si", "Si", "Si", "Si", "Si", "C", "C", "C", "C", "C", "C", "Si", "Si", "Si", "Si", "Si", "Si", "C", "C", "C", "C", "C", "C", "Si", "Si", "Si", "Si", "Si", "Si", "C", "C", "C", "C", "C", "C", "Si", "Si", "Si", "Si", "Si", "Si", "C", "C", "C", "C", "C", "C", "Si", "Si", "Si", "Si", "Si", "Si", "C", "C", "C", "C", "C", "C", "Si", "Si", "Si", "Si", "Si", "Si", "C", "C", "C", "C", "C", "C", "Si", "Si", "Si", "Si", "Si", "Si", "C", "C", "C", "C", "C", "C", "Si", "Si", "Si", "Si", "Si", "Si", "Ni", "Ni", "Ni", "Ni", "Ni", "Ni", "Ni", "Ni", "W", "W", "Ni", "Ni", "Ni", "Ni", "Ni", "Ni", "Ni", "Ni", "W", "W", "Ni", "Ni", "Ni", "Ni", "Ni", "Ni", "Ni", "Ni", "W", "W", "Ni", "Ni", "Ni", "Ni", "Ni", "Ni", "Ni", "Ni", "W", "W"], "cartesian_positions_angstrom": [[-4.559, 7.97, -15.189], [-1.487, 4.872, -15.187], [-0.875, 1.344, -14.728], [-3.971, 4.404, -14.688], [-3.393, 10.154, -14.351], [-0.345, 7.046, -14.341], [0.228, 3.527, -14.082], [-2.848, 6.586, -14.058], [-2.258, 3.031, -13.543], [-5.292, 6.164, -13.529], [1.399, 5.721, -13.141], [-1.685, 8.763, -13.091], [-4.287, 8.444, -12.74], [-1.242, 5.297, -12.695], [-3.542, 4.723, -12.209], [-0.443, 1.714, -12.216], [-3.002, 10.525, -12.01], [0.048, 7.424, -11.992], [0.362, 3.951, -11.956], [-2.766, 6.999, -11.775], [-1.757, 4.68, -10.489], [-4.597, 7.698, -10.479], [1.478, 7.698, -10.327], [-1.62, 10.77, -10.294], [-1.394, 7.733, -10.292], [1.78, 4.605, -10.25], [-1.563, 3.128, -9.308], [-4.639, 6.188, -9.266], [-1.542, 6.14, -9.26], [-4.584, 9.188, -9.243], [1.547, 6.16, -9.234], [-1.528, 9.24, -9.206], [-0.002, 3.092, -8.209], [-3.089, 6.17, -8.178], [-0.002, 6.133, -8.17], [-3.066, 3.096, -8.154], [0.007, 0.021, -8.152], [-3.07, 9.207, -8.141], [0.005, 7.691, -7.086], [0.003, 4.608, -7.081], [-0.009, 1.56, -7.083], [-3.077, 10.774, -7.077], [-3.08, 4.631, -7.074], [-3.073, 7.685, -7.057], [1.541, 4.616, -5.99], [-1.538, 4.62, -5.991], [-1.54, 1.54, -5.991], [-4.622, 7.701, -5.988], [-4.618, 4.619, -5.987], [-1.532, 7.692, -5.986], [-1.542, 3.079, -4.899], [-1.534, 6.155, -4.895], [-1.538, 9.235, -4.897], [-4.622, 6.159, -4.898], [1.54, 3.08, -4.896], [1.54, 6.157, -4.899], [3.079, 6.157, -3.81], [0.0, 3.079, -3.81], [0.0, 6.157, -3.81], [0.0, 9.236, -3.81], [-3.079, 6.157, -3.81], [-3.079, 9.236, -3.81], [0.0, 1.539, -2.721], [0.0, 4.618, -2.721], [0.0, 7.696, -2.721], [-3.079, 4.618, -2.721], [-3.079, 7.696, -2.721], [-3.079, 10.775, -2.721], [-1.539, 10.775, -1.633], [-4.618, 7.696, -1.633], [1.539, 4.618, -1.633], [1.539, 7.696, -1.633], [-1.539, 4.618, -1.633], [-1.539, 7.696, -1.633], [-4.618, 6.157, -0.544], [1.539, 3.079, -0.544], [1.539, 6.157, -0.544], [-1.539, 3.079, -0.544], [-1.539, 6.157, -0.544], [-1.539, 9.236, -0.544], [0.0, 9.236, 0.544], [-3.079, 6.157, 0.544], [-3.079, 9.236, 0.544], [3.079, 6.157, 0.544], [0.0, 3.079, 0.544], [0.0, 6.157, 0.544], [-3.079, 4.618, 1.633], [-3.079, 7.696, 1.633], [-3.079, 10.775, 1.633], [0.0, 1.539, 1.633], [0.0, 4.618, 1.633], [0.0, 7.696, 1.633], [1.539, 7.696, 2.721], [-1.539, 4.618, 2.721], [-1.539, 7.696, 2.721], [-1.539, 10.775, 2.721], [-4.618, 7.696, 2.721], [1.539, 4.618, 2.721], [-1.539, 3.079, 3.81], [-1.539, 6.157, 3.81], [-1.539, 9.236, 3.81], [-4.618, 6.157, 3.81], [1.539, 3.079, 3.81], [1.539, 6.157, 3.81], [3.078, 6.16, 4.898], [0.0, 3.074, 4.902], [0.001, 6.15, 4.899], [-0.001, 9.239, 4.898], [-3.078, 6.154, 4.902], [-3.078, 9.229, 4.899], [-3.077, 10.776, 5.972], [0.002, 7.698, 5.971], [-3.079, 7.683, 5.995], [-0.001, 4.604, 5.995], [0.0, 1.538, 6.004], [-3.078, 4.617, 6.003], [-1.52, 7.695, 7.064], [1.558, 4.616, 7.064], [1.518, 7.7, 7.075], [-1.559, 10.778, 7.075], [-4.614, 7.699, 7.096], [-1.535, 4.62, 7.097], [1.509, 6.147, 8.126], [-1.57, 9.226, 8.126], [-4.566, 9.232, 8.168], [-1.488, 6.154, 8.168], [-1.554, 3.082, 8.211], [-4.632, 6.161, 8.21], [0.114, 3.271, 9.245], [-2.964, 6.35, 9.245], [-0.099, 0.185, 9.274], [-3.18, 3.264, 9.276], [-3.043, 9.181, 9.372], [0.035, 6.103, 9.373], [-1.382, 2.057, 10.196], [-4.459, 5.136, 10.198], [-0.66, 7.826, 10.778], [-3.739, 10.904, 10.774], [-3.157, 7.524, 11.043], [-0.078, 4.446, 11.042], [0.394, 0.846, 11.423], [-2.685, 3.923, 11.429], [-2.04, 9.624, 11.967], [1.038, 6.546, 11.969], [-1.513, 6.049, 12.258], [-4.59, 9.129, 12.254], [-0.918, 2.602, 12.659], [-3.995, 5.679, 12.66], [-3.393, 11.376, 13.156], [-0.316, 8.295, 13.162], [0.252, 4.719, 13.479], [-2.825, 7.798, 13.478], [-5.324, 7.389, 13.924], [-2.246, 4.31, 13.934], [1.41, 6.942, 14.355], [-1.668, 10.021, 14.354], [-1.089, 6.469, 14.7], [-4.167, 9.546, 14.686], [-3.594, 6.036, 15.155], [-0.52, 2.953, 15.152], [-3.014, 11.741, 15.563], [0.065, 8.659, 15.576], [-2.444, 8.19, 15.951], [0.631, 5.106, 15.952], [-4.943, 7.765, 16.366], [-1.867, 4.68, 16.378], [1.767, 7.29, 16.782], [-1.303, 10.375, 16.778], [-0.725, 6.836, 17.158], [-3.798, 9.925, 17.139], [-3.214, 6.395, 17.629], [-0.146, 3.3, 17.62], [-2.653, 2.877, 18.004], [-5.724, 5.967, 17.979]]}}], "notes_on_the_results": {"notes": ["the search could add or remove atoms at the chemical potentials given, as if from a reservoir, and the interface energy includes what that gained; had the two crystals been their only source, with pure elements left over, the same cells would give 1.63 J/m², or less if those elements reacted in turn"]}, "run_times": ["structure search with the learned potential PET-MAD, 6 runs (174 to 235 atoms): 694 to 1,824 s each on 16 vCPUs (AMD EPYC, Intel Xeon).", "r²SCAN relaxation in our DFT code, 2 runs (174 to 184 atoms): 179 to 309 s each on 16 vCPUs (AMD EPYC).", "r²SCAN single point in our DFT code (184 atoms): 1,631 s on 16 vCPUs (AMD EPYC).", "r²SCAN single point in our DFT code (174 atoms): 247 s on 16 vCPUs (AMD EPYC)."]}